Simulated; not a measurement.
{"formula": "In3(PO4)2", "space_group": "I-43d", "property": "point defect", "of": {"defect": "O vacancy", "site": ["O", "48e", 0.0376, 0.3812, 0.1263]}, "method": {"name": "DD-RSH-CAM supercell at one k-point, with the atoms held where r²SCAN left them after a search in PBEsol, and corrected for its size", "program": "VASP 6.6.1, with our DFT code for the band gap and the permittivities, and pydefect 0.10.1 for the correction", "known_error": "Seven anion vacancies' levels were 0.2 eV from measured ones on average."}, "notes": ["In our tests on nine oxides of Zn, Cd or main-group metals, DD-RSH-CAM's gap was always wider than the measured one, by 0.7 eV on average. So this gap may be too wide, and levels may lie nearer one edge or both than is given.", "The remaining notes are on the crystal's structure and ground state.", "The gap in r²SCAN is typically 20 to 30% too narrow, by our tests."], "caution": "Some of these results are doubtful; see the notes after them.", "structure": {"cell": {"a": 11.165}, "sites": [["In", "24d", 0.2558, 0, 0.25], ["P", "16c", 0.0452, 0.0452, 0.0452], ["O", "16c", 0.214, 0.214, 0.214], ["O", "48e", 0.0376, 0.3812, 0.1263]], "relaxed_in": "r²SCAN", "starting_structure": "a measured one from the Crystallography Open Database"}, "values": {"host_band_gap_eV": 5.7, "stable_charges": null, "transition_levels": [{"charges": "+2/0", "above_valence_band_eV": null, "below_conduction_band_eV": null}, {"charges": "0/-2", "above_valence_band_eV": null, "below_conduction_band_eV": null}]}, "ground_state": {"method": "r²SCAN", "program": "our DFT code", "energy_above_hull_meV_per_atom": 0, "magnetic_order": "none"}, "notes_on_the_results": {"notes": ["From another starting structure this defect rearranged the whole cell, so a lower form exists, its energies are upper limits, and its levels may be wrong.", "Charges from +2 to −2 were calculated, in a supercell of 52 atoms whose images lie 9.7 Å apart. There, at one mean-value k-point, away from Γ, VASP relaxed ten defect structures with PBEsol, and then, with r²SCAN, the best at each charge that the defect held. A relaxation stops, often at its first step in the second functional, once it is predicted to gain under 4 meV more in the first or 8 meV in the second, and that gain is counted. One that runs out of steps may have up to 50 meV left. The size correction (after Kumagai and Oba) uses a static permittivity of 24. Of two sites it is on the one that is lowest at a charge of 0, by 0.59 eV in PBEsol. Its other charges were started only there, and on another site its levels may differ.", "VASP then ran DD-RSH-CAM on five of the defect's structures and on the perfect cell, with the atoms held. Those are the states that were stable in r²SCAN or might become so, and the hybrid hasn't tested any other charge. The valence-band top is the perfect cell's highest level, moved by r²SCAN's step from its k-point to the true top, and the gap of 5.7 eV is DD-RSH-CAM's by our DFT code. DD-RSH-CAM's share of exact exchange falls from 100% at short range to 27% at long range, which is the inverse of the crystal's electronic permittivity, and is half way between at 0.4 Å.", "The study in r²SCAN has these doubts. At a charge of +2, but for the move of the valence-band top to HSE06's, holes are bound hardly more deeply than in the perfect crystal, if at all, and may lie on the host. So that charge isn't counted. At a charge of −2, but for the move of the conduction-band bottom to HSE06's, electrons are bound hardly more deeply than in the perfect crystal, if at all, and may lie on the host. So that charge isn't counted. At a charge of +2, the P that has lost its O may regain a fourth bond by sharing an anion from nearby. Two thirds of such vacancies relaxed to that form in our runs, but no starting structure had it, and this one may have missed it. Of eight that missed it and were repeated in a larger supercell, two reached it there, in zircon-type YVO₄ and ScVO₄, and their energies fell by 1.7 and 1.0 eV. So here the energy at +2 may be too high, and a level too low or missing. Whether a charge more positive than 0 is stable isn't known, since that turns on an energy that this method can't give. Whether a charge more negative than 0 is stable isn't known, since that turns on an energy that this method can't give. The hybrid ran only on its structures, so a level beside a charge of +2 and −2 isn't settled here either.", "As the Fermi level rises through the gap, the defect's charge seems to go from +2 to 0, then −2. (+2/0) isn't settled, and came out 2.04 eV above the valence-band top and 3.66 eV below the conduction-band bottom. It takes more than one electron at once (negative U), and there the charge +1 lies 0.16 eV higher. (0/−2) isn't settled, and came out 4.48 eV above the valence-band top and 1.22 eV below the conduction-band bottom. It takes more than one electron at once (negative U), and there the charge −1 lies 0.12 eV higher.", "Counting from the valence-band top, the study from r²SCAN's energies, in HSE06's gap of 4.5 eV, has (+2/0) at 1.32 eV; (0/−2) at 3.64 eV. That puts (+2/0) 3.17 eV and (0/−2) 0.84 eV below HSE06's conduction-band bottom. Not all of that study's levels are settled.", "At a charge of 0, its nearest P (at first 1.53 Å away) moves about 0.2 Å inwards. At a charge of −2, its nearest P (at first 1.53 Å away) moves about 0.2 Å inwards. At a charge of +2, its nearest P (at first 1.53 Å away) moves about 0.35 Å outwards.", "At a charge of +1, DD-RSH-CAM leaves a force of 1.5 eV/Å, net of any in the perfect cell, on an atom of a localised state that misses being stable by 0.16 eV, so that state might gain up to some tenths of an eV by relaxing."]}, "run_times": {"this_property": ["Our DFT code, r²SCAN DFPT permittivity and Born charges with their ground state (52 atoms, 3×3×3 k-mesh, further k-points of its own for the field's response): 41 s on 16 vCPUs (AMD EPYC).", "Our DFT code, RPA@r²SCAN dielectric matrix at one q-point with its ground state (52 atoms, 1 k-point, 2,903 empty bands, 100 eV screening cutoff): 2.3 min on 16 vCPUs (AMD EPYC).", "Our DFT code, DD-RSH-CAM single point (52 atoms, 2×2×2 k-mesh): 2.0 min on 16 vCPUs (AMD EPYC).", "Our DFT code, DD-RSH-CAM's screened stand-in single point with band energies (52 atoms, 2×2×2 k-mesh, bands at 1 k-point): 3.4 min on 16 vCPUs (AMD EPYC).", "Our DFT code, r²SCAN single point (52 atoms, 3×3×3 k-mesh): 27 s on 4 vCPUs (AMD EPYC).", "Our DFT code, HSE06 single point with band energies (52 atoms, 2×2×2 k-mesh, bands at 1 k-point): 2.1 min on 16 vCPUs (AMD EPYC).", "Our DFT code, r²SCAN single point with band energies (52 atoms, 3×3×3 k-mesh, bands at 4 k-points): 16 s on 16 vCPUs (AMD EPYC).", "Our DFT code, r²SCAN DFPT Γ-point phonons, permittivity and Born charges with their ground state (52 atoms, 3×3×3 k-mesh, further k-points of its own for the field's response): 2.8 min on 16 vCPUs (AMD EPYC).", "pydefect, finite-size charge corrections, 16 runs: 2 to 4 s each on 4 vCPUs (AMD EPYC), summing to 41 s.", "Its runs, timed or not, include those on the perfect crystal, and the semilocal search for the defect's structures."]}}